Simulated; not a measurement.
{"formula": "CaEr2S4", "space_group": "Pnma", "property": "orbital make-up of the electronic states", "method": {"name": "r²SCAN, with Löwdin's projections of the states", "program": "our DFT code", "known_error": "In our tests on 61 crystals, our DFT code and VASP agreed within 0.05 eV on a centre and 1 point on a share nine times in ten, but another choice of orbitals often changes a share by 10 to 60% of itself, and typically moves a centre by 0.1 eV, or by 0.3 for an early metal's d and 0.7 for a metal's p."}, "notes": ["Our DFT code projects the states on free atoms' orbitals, made orthogonal by Löwdin's method, and our own script averages over energy, so counts and shares are approximate.", "A shell's centre is the mean energy of the middle 80% of its filled states, over all its element's atoms, and its marks are the means around their 10% and 90% points. Its count includes its share of the bonds, so a formally empty shell has one too.", "Energies are from the valence-band top, and states are counted down to −17 eV. A shell may have gaps between its marks, so its centre is a mean and needn't be a level. Weight in a distant band can pull a mark far out, and the centre too.", "The shares of the highest filled and the lowest empty state are means over any states that are degenerate with them. Those within 0.3 eV can differ, since a flatter band nearby can outweigh that state.", "The rest of the states lies in shells that aren't named, such as most elements' outer s, or in no orbital, as between the atoms. Most metals' empty p shells aren't projected on, so their neighbours' counts and shares take in part of that weight.", "The empty d shell of Ca is projected on for the shares, and not for the counts.", "The d shells of Ca and Er are wide enough to take in part of the neighbours' states, so their weight in the filled states can be too high.", "The remaining notes are on the crystal's structure and ground state.", "Er is calculated as trivalent, with its 4f electrons held in the core, so their moment and levels are left out. Its PAW file is pslibrary's, regenerated with an added f projector that was set by agreement with VASP.", "The gap in r²SCAN is typically 20 to 30% too narrow, by our tests."], "caution": "The crystal's structure or ground state is in some doubt; see the notes after the results.", "structure": {"cell": {"a": 12.871, "b": 3.861, "c": 13.034}, "sites": [["Ca", "4c", 0.1307, 0.25, 0.0828], ["Er", "4c", 0.3533, 0.25, 0.2975], ["Er", "4c", 0.3927, 0.25, 0.9168], ["S", "4c", 0.0301, 0.25, 0.8818], ["S", "4c", 0.2426, 0.25, 0.4739], ["S", "4c", 0.2825, 0.25, 0.7379], ["S", "4c", 0.4663, 0.25, 0.1177]], "relaxed_in": "r²SCAN", "starting_structure": "a calculated one from the Materials Project"}, "values": {"filled_shells": {"Er 5d": {"electrons_per_atom": 1.8, "centre_eV": null, "lower_mark_eV": null, "upper_mark_eV": -1.3}, "S 3p": {"electrons_per_atom": 4.9, "centre_eV": -1.96, "lower_mark_eV": -3.3, "upper_mark_eV": -0.7}}, "shares_within_0.3_eV_of_the_valence_band_top_percent": {"S 3p": 93, "Er 5d": 3, "Ca 3d": 2, "the rest": 2}, "shares_within_0.3_eV_of_the_conduction_band_bottom_percent": {"Er 5d": 60, "Ca 3d": 27, "S 3p": 6, "the rest": 8}, "shares_of_the_highest_filled_state_percent": {"S 3p": 96, "Ca 3d": 2, "Er 5d": 1, "the rest": 2}, "shares_of_the_lowest_empty_state_percent": {"Er 5d": 60, "Ca 3d": 28, "S 3p": 4, "the rest": 8}}, "ground_state": {"method": "r²SCAN", "program": "our DFT code", "energy_above_hull_meV_per_atom": 0, "magnetic_order_without_4f_moments": "none"}, "notes_on_the_results": {"notes": ["Part of Er 5d lies far down, among the s bands, which pull its lower mark down to −11.7 eV, and can pull its centre too, which comes out at −3.52 eV, so neither is given as a value.", "The remaining notes are on the crystal's structure and ground state.", "Learned potentials relaxed some other structures of this formula and put them higher, and DFT didn't calculate them, so one may still be lower."]}, "run_times": {"this_property": ["Our DFT code, r²SCAN single point with density of states, 2 runs (28 atoms, 63 k-points, 350-point k-mesh for the density of states): 73 s to 3.6 min each on 16 vCPUs.", "Of these, the runs added for the analysis of the shells (methods run: r²SCAN) used 19 vCPU-minutes.", "Of these, the runs added for the analysis of the band edges (methods run: r²SCAN) used 57 vCPU-minutes.", "A calculation may also rest on runs that weren't added for it."]}}